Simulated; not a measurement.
{"reaction": "NiCp2 + H2 → NiCpH + CpH", "what": "Exchange of Cp in bis(cyclopentadienyl)nickel with H2, in the gas", "ligands": {"Cp": "cyclopentadienyl"}, "about": "Each species is calculated as one uncharged molecule in vacuum, in its lowest form found, whatever its form in a real solid, liquid or vapour. Molecules are chosen to fill series, and some have never been made.", "series": ["Exchange of Cp in MCp2 with H2, in the gas", "Exchange of X in NiX2 with H2, in the gas", "Exchange of Cp in NiCp2 with a co-reactant, in the gas"], "method": {"program": "The DFT code, in Gaussian basis sets, with all electrons and scalar relativity (X2C).", "structures": "Shapes, conformers and spins were searched with the learned potential OrbMol-v2. The lowest few of each spin were then relaxed in PBE0-D3(BJ), which also gave the harmonic vibrations. That used x2c-TZVPPall on C and H, and the energies' basis on other atoms.", "energies": "Single points on those structures, each with a search for lower electronic states, in x2c-TZVPPall (quadruple zeta from K on) with added diffuse functions, and with no counterpoise correction. Open shells are unrestricted, and so is a singlet where that lowers it. Each species has the spin that is lowest in ωB97M-V, which is the main method. ωB97M(2) is a double hybrid. Its second-order term can fail badly for a partly filled d shell, above all in the first row.", "CCSD(T)": "On restricted Hartree–Fock orbitals, in x2c-TZVPPall, plus MP2's change on going to x2c-QZVPPall with added diffuse functions. Hf to Hg instead have cc-pwCVTZ-PP and cc-pwCVQZ-PP, with core potentials. The valence is correlated, with any shells just under it, and the rest is frozen. It isn't extrapolated to a complete basis. Where CCSD(T)'s reference wasn't Hartree–Fock's lowest determinant, both runs of MP2 kept that reference, by maximum overlap. ", "thermal_terms": "An ideal gas at 1 bar, of rigid rotors with PBE0-D3(BJ)'s unscaled harmonic vibrations. The entropy of modes under about 100 cm⁻¹ is damped by Grimme's formula. Only one conformer counts, so entropies and free energies of floppy molecules are rough. All the methods share these terms, and the spin–orbit shift.", "charges_and_bond_orders": "Intrinsic charges and spin populations come from the DFT code's own form of intrinsic atomic orbitals, and bond orders are Wiberg–Mayer indices in similar orbitals.", "spin_orbit_coupling": "Only degenerate radicals' first-order lowering is counted, from their PBE0 orbitals, or for a free atom from the DFT code's built-in PBE atom."}, "check_against_measurements": "This reaction counts as unchecked, as the check had too few cases like it. On 30 measured exchange enthalpies (nearly all the mean, per ligand, of replacing all of a centre's halides, methyls or hydrides with HF or water), ωB97M-V is off by a mean of 5 kJ/mol (11%), and passes the marks that were set beforehand.", "check_of_the_search": "Of 139 random reactions that were searched again, with 2.5 times the effort and other random starts, 0 of 263 species and 2 of 32 saddles came out over 4 kJ/mol lower. The largest fall in a barrier was 41 kJ/mol (13%). The reaction enthalpies moved by a mean of 0.1 kJ/mol (0.04%). That leaves out 1 whose repeat hadn't ended.", "doubts": ["Some of these results are doubtful; see the notes after them."], "products_less_reactants": {"enthalpy_at_298_K_kJ_per_mol": {"ωB97M-V": 152.8, "PBE0-D3(BJ)": 151.1, "r²SCAN-D4": 168.1, "ωB97M(2)": 189.1, "CCSD(T)": 179.2}, "agreement": "The 5 values agree on its sign. They span 38 kJ/mol, or 25% of ωB97M-V's.", "its_parts_kJ_per_mol": {"ωB97M-V electronic energy": 145.6, "spin–orbit shift": 0.0, "PBE0-D3(BJ) zero-point energy": 12.3, "heating to 298 K": -5.1}, "PBE0-D3(BJ)_entropy_at_298_K_J_per_mol_K": 84, "ωB97M-V_Gibbs_energy_at_1_bar_kJ_per_mol": {"298 K": 128, "500 K": 111, "700 K": 96}, "D3(BJ)_dispersion's_part_of_PBE0's_value_kJ_per_mol": 11.9}, "barrier": {"path": "One step, in the reactant's spin, in which one molecule of the co-reactant binds to the centre, and passes a hydrogen to the leaving ligand's donor atom. No other mechanism was searched, and one may be faster. Oxidative addition followed by reductive elimination, a common path on a centre with d electrons to spare, wasn't searched.", "search": "It's the lowest found in 24 tries with the learned potential OrbMol-v2, refined in PBE0-D3(BJ). Only the potential's own saddle, which lies close by, was followed downhill to both sides.", "check_against_measurements": "This kind of step is unchecked, as the check had no such case. A check on 9 measured activation energies (of β-hydride elimination from alkyls of B, Al and Ga, and of the decay of SiH4, Si2H6 and GeH4) missed its marks, as only 5 gave a saddle in PBE0. With ωB97M-V added for such saddles, 9 of the same cases give one, and ωB97M-V is off by a mean of 10 kJ/mol (6.3%), and most on Si2H6, whose saddle lies under its products. Its changes between like molecules are 83% off, and too few are clear for a verdict.", "from_the_separate_reactants_to_the_saddle_without_tunnelling": {"enthalpy_at_298_K_kJ_per_mol": {"ωB97M-V": 162.5, "PBE0-D3(BJ)": 143.0, "r²SCAN-D4": 145.1, "ωB97M(2)": 189.9, "CCSD(T)": 184.1}, "agreement": "The 5 values agree on its sign. They span 47 kJ/mol, or 29% of ωB97M-V's.", "its_parts_kJ_per_mol": {"ωB97M-V electronic energy": 163.2, "spin–orbit shift": 0.0, "PBE0-D3(BJ) zero-point energy": 6.0, "heating to 298 K": -6.7}, "PBE0-D3(BJ)_entropy_at_298_K_J_per_mol_K": -91, "ωB97M-V_Gibbs_energy_at_1_bar_kJ_per_mol": {"298 K": 190, "500 K": 210, "700 K": 231}, "D3(BJ)_dispersion's_part_of_PBE0's_value_kJ_per_mol": -6.0}, "saddle_in_PBE0-D3(BJ)": {"imaginary_wavenumber_cm⁻¹": 990, "breaking": [{"bond": "H–H", "length_Å": 1.176, "order": 0.31}, {"bond": "Ni–C", "length_Å": 3.169, "order": 0.07}], "forming": [{"bond": "C–H", "length_Å": 1.295, "order": 0.5}, {"bond": "Ni–H", "length_Å": 1.61, "order": 0.44}], "moving_hydrogen's_intrinsic_charge_e": 0.2, "centre's_intrinsic_charge_e": 1.06, "atoms_Å": "Ni 0.000 0.000 0.000; C 2.989 0.161 -1.040; C 2.889 -0.637 0.159; C 1.835 -1.508 0.003; C 1.346 -1.391 -1.356; C 2.109 -0.449 -2.009; H 3.847 0.768 -1.296; H 3.444 -0.465 1.069; H 1.493 -2.229 0.732; H 0.585 -2.013 -1.804; H 1.972 -0.111 -3.025; C -1.961 -0.970 -0.242; C -2.104 0.431 -0.403; C -1.741 1.047 0.817; C -1.347 0.034 1.721; C -1.493 -1.215 1.066; H -2.155 -1.716 -0.997; H -2.431 0.938 -1.298; H -1.712 2.109 1.006; H -0.994 0.186 2.729; H -1.271 -2.183 1.489; H 0.982 1.256 -0.223; H 2.038 0.940 -0.631"}}, "rates": {"method": "Transition-state theory for this one path, with no tunnelling or recrossing, for a free precursor molecule in 100 Pa of the co-reactant. It's capped where the step or its reverse would outrun the collisions of hard spheres 5 Å across. Oxidative addition followed by reductive elimination, a common path on a centre with d electrons to spare, wasn't searched. It's the forward rate alone, in the high-pressure limit, so a small molecule at a reactor's pressure can be far slower, and a surface far faster. The rates aren't checked against measurements, and an error of 10 kJ/mol changes one 8-fold at 300 °C. The methods share their entropies, whose error can be tenfold too, and isn't in the spread.", "200 °C": {"log10_of_the_rate_per_s": {"ωB97M-V": -12.9, "PBE0-D3(BJ)": -10.7, "r²SCAN-D4": -10.9, "ωB97M(2)": -15.9, "CCSD(T)": -15.2}, "spread_across_methods_in_powers_of_ten": 5.2, "in_ωB97M-V": {"set_by": "the saddle", "ΔH_kJ_per_mol": 160, "log10_of_the_prefactor_of_exp(−ΔH/RT)_per_s": 4.8}}, "300 °C": {"log10_of_the_rate_per_s": {"ωB97M-V": -9.7, "PBE0-D3(BJ)": -8.0, "r²SCAN-D4": -8.2, "ωB97M(2)": -12.2, "CCSD(T)": -11.7}, "spread_across_methods_in_powers_of_ten": 4.3, "in_ωB97M-V": {"set_by": "the saddle", "ΔH_kJ_per_mol": 159, "log10_of_the_prefactor_of_exp(−ΔH/RT)_per_s": 4.7}}, "400 °C": {"log10_of_the_rate_per_s": {"ωB97M-V": -7.6, "PBE0-D3(BJ)": -6.0, "r²SCAN-D4": -6.2, "ωB97M(2)": -9.7, "CCSD(T)": -9.2}, "spread_across_methods_in_powers_of_ten": 3.6, "in_ωB97M-V": {"set_by": "the saddle", "ΔH_kJ_per_mol": 159, "log10_of_the_prefactor_of_exp(−ΔH/RT)_per_s": 4.7}}}, "species": [{"species": "NiCp2", "name": "bis(cyclopentadienyl)nickel", "formula": "C10H10Ni", "spin": "triplet", "⟨S²⟩_in_ωB97M-V": 2.011, "spins_tried": ["singlet", "triplet"], "electronic_energies_of_other_low_spins_over_this_one_kJ_per_mol": {"broken-symmetry singlet (a mixture of spins, with ⟨S²⟩ = 1.01 in ωB97M-V)": {"ωB97M-V": 43.5, "PBE0-D3(BJ)": 39.6, "r²SCAN-D4": 33.7, "ωB97M(2)": 24.5}}, "starts_relaxed": {"by the learned potential": 38, "by DFT, until clearly higher": 2}, "in_PBE0-D3(BJ)": {"bonds_to_the_centre": [{"ligand": "Cp", "count": 2, "binds": "by 5 of its 5 possible donor atoms", "distances_Å": {"Ni–C": [2.182, 2.182, 2.182, 2.183, 2.183]}, "sum_of_those_bonds'_orders": 0.9, "ligand's_intrinsic_charge_e": -0.58}], "angles_degrees": {"Cp–Ni–Cp": [180]}, "centre's_charge_e": {"intrinsic": 1.17, "Bader": 0.85}, "centre's_intrinsic_spin_population": 1.32, "dipole_moment_D": 0.0, "highest_filled_level_eV": -5.26, "orbital_gap_eV": 4.28, "zero_point_energy_kJ_per_mol": 439.7, "entropy_at_298_K_J_per_mol_K": 398, "strongest_harmonic_infrared_bands_[cm⁻¹,km/mol]": [[368, 16], [796, 256], [814, 6], [1034, 64], [3259, 12]], "atoms_Å": "Ni 0.000 0.000 0.000; C 2.019 0.710 -0.426; C 2.089 -0.316 0.547; C 1.582 -1.504 -0.032; C 1.197 -1.213 -1.363; C 1.468 0.156 -1.607; H 2.317 1.738 -0.287; H 2.451 -0.207 1.558; H 1.488 -2.460 0.460; H 0.759 -1.907 -2.063; H 1.272 0.687 -2.525; C -2.145 -0.348 -0.209; C -1.876 1.020 -0.455; C -1.324 1.576 0.724; C -1.252 0.552 1.699; C -1.759 -0.638 1.122; H -2.555 -1.051 -0.918; H -2.046 1.543 -1.384; H -0.999 2.597 0.852; H -0.864 0.655 2.700; H -1.825 -1.599 1.606"}}, {"species": "H2", "name": "hydrogen", "formula": "H2", "smiles": "[H][H]", "spin": "singlet"}, {"species": "NiCpH", "name": "(cyclopentadienyl)hydridonickel", "formula": "C5H6Ni", "spin": "triplet", "⟨S²⟩_in_ωB97M-V": 2.01, "spins_tried": ["singlet", "triplet"], "electronic_energies_of_other_low_spins_over_this_one_kJ_per_mol": {"broken-symmetry singlet (a mixture of spins, with ⟨S²⟩ = 0.88 in ωB97M-V)": {"ωB97M-V": 40.4, "PBE0-D3(BJ)": 39.0, "r²SCAN-D4": 31.6, "ωB97M(2)": 15.6}}, "starts_relaxed": {"by the learned potential": 50, "by DFT, until clearly higher": 2}, "in_PBE0-D3(BJ)": {"bonds_to_the_centre": [{"ligand": "Cp", "count": 1, "binds": "by 5 of its 5 possible donor atoms", "distances_Å": {"Ni–C": [2.146, 2.146, 2.163, 2.163, 2.182]}, "sum_of_those_bonds'_orders": 0.96, "ligand's_intrinsic_charge_e": -0.57}, {"ligand": "H", "count": 1, "distances_Å": {"Ni–H": 1.528}, "bond_order": 0.75, "relaxed_force_constant_N_per_m": 198, "ligand's_intrinsic_charge_e": -0.4}], "angles_degrees": {"Cp–Ni–H": [146]}, "centre's_charge_e": {"intrinsic": 0.97, "Bader": 0.73}, "centre's_intrinsic_spin_population": 1.61, "dipole_moment_D": 1.92, "highest_filled_level_eV": -6.57, "orbital_gap_eV": 4.25, "zero_point_energy_kJ_per_mol": 234.6, "entropy_at_298_K_J_per_mol_K": 339, "strongest_harmonic_infrared_bands_[cm⁻¹,km/mol]": [[489, 64], [815, 86], [828, 43], [1035, 36], [1885, 223]], "atoms_Å": "Ni 0.000 0.000 0.000; C 1.756 -0.360 1.180; C 2.060 0.578 0.165; C 1.251 1.724 0.372; C 0.457 1.497 1.520; C 0.759 0.206 2.015; H 2.196 -1.339 1.291; H 2.772 0.439 -0.634; H 1.232 2.607 -0.247; H -0.291 2.166 1.915; H 0.300 -0.269 2.867; H -1.469 0.019 -0.420"}}, {"species": "CpH", "name": "cyclopentadiene", "formula": "C5H6", "smiles": "C1=CCC=C1", "spin": "singlet"}], "notes_on_the_results": {"doubts": ["ωB97M-V's reaction energy is 26 kJ/mol below CCSD(T)'s 172 (both electronic), so the main value is unsure.", "CCSD(T) is unsure for NiCpH, whose T1 diagnostic is 0.045.", "The DFT code warned of NiCpH in CCSD(T) (reference not lowest), so that method's value is less sure.", "The DFT code warned of the saddle in CCSD(T) (large singles), so that method's value is less sure."]}, "run_times": ["search over shapes, conformers and spins, with the learned potential OrbMol-v2, 4 runs (2 to 21 atoms): 10 to 141 s each on 4 vCPUs (AMD EPYC, Intel Xeon).", "PBE0-D3(BJ) relaxations and vibrations, in the DFT code (21 atoms): 1,001 s on 8 vCPUs (AMD EPYC).", "single points in four functionals, with PBE0's charges and bond orders, in the DFT code, 3 runs (21 to 23 atoms): 293 to 979 s each on 8 vCPUs (AMD EPYC).", "PBE0-D3(BJ) relaxations and vibrations, in the DFT code, 3 runs (2 to 12 atoms): 3 to 403 s each on 4 vCPUs (AMD EPYC).", "single points in four functionals, with PBE0's charges and bond orders, in the DFT code, 4 runs (2 to 12 atoms): 10 to 391 s each on 4 vCPUs (AMD EPYC).", "CCSD(T) in a triple-zeta basis, and MP2 in a quadruple-zeta one, in the DFT code (21 atoms): 143 s on one H100.", "CCSD(T) in a triple-zeta basis, and MP2 in a quadruple-zeta one, in the DFT code (2 atoms): 3 s on 4 vCPUs (AMD EPYC).", "CCSD(T) in a triple-zeta basis, and MP2 in a quadruple-zeta one, in the DFT code, 2 runs (12 atoms): 1,152 to 2,570 s each on 16 vCPUs (AMD EPYC, Intel Xeon).", "CCSD(T) in a triple-zeta basis, and MP2 in a quadruple-zeta one, in the DFT code (11 atoms): 24 s on 8 vCPUs (AMD EPYC).", "search for the saddle point, with the learned potential OrbMol-v2 (23 atoms): 639 s on 4 vCPUs (AMD EPYC).", "PBE0-D3(BJ) saddle search and vibrations, in the DFT code (23 atoms): 352 s on 8 vCPUs (AMD EPYC).", "CCSD(T) in a triple-zeta basis, and MP2 in a quadruple-zeta one, in the DFT code (23 atoms): 121 s on one H200."]}